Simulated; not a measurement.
{"material": "amorphous Al₅₀Si₅₀ oxynitride with 9% N", "family": "silicate glasses and oxynitrides", "design": {"base": "Si", "second": "Al", "second_percent": 50, "third": null, "third_percent": 0, "fourth": null, "fourth_percent": 0, "nitrogen": 9}, "nominal_atomic_percent": {"Al": 18.69, "N": 5.64, "O": 56.98, "Si": 18.69}, "method": "One cell of this glass, which learned potentials quenched from the melt and DFT then relaxed. One cell's values scatter about the glass's. Springs kept the hot anions from pairing. So fast a quench leaves more disorder than a real glass has, and the composition may really crystallise or unmix. VASP then calculated the cells in r²SCAN+rVV10 at one k-point, without spin. A cell counts as relaxed if no force is over 0.15 eV/Å. A learned potential proposes how the ions follow a strain or a field, and directions in which it slides are pinned. That can leave one cell's modulus a fifth too high. The moduli are Voigt's averages, an upper bound. Neighbours are counted within 1.32 times the cation's usual distance to its three nearest anions, and their means are over the cations. The mean bond length averages each kind of bond's median. The formation energy is from the elements' crystals and molecules, whose runs had their own cutoff and k-meshes, with no correction. The electrons' responses are plain r²SCAN's. The spectrum is of independent electrons on a finer mesh, with the empty bands raised by HSE06's shift. Tauc's line is fitted where α is 30,000 to 200,000 per cm, and no gap is given where it ends well below the cells' lowest transitions. The index is at 633 nm, from ε∞ in a finite field, with that spectrum's dispersion.", "check_against_measurements": {"summary": "Against measurements on dense films and bulk glasses of oxides and oxynitrides, this method's mean error, and its root-mean-square error in a change, were: density 1% low and 5% (45 cases); Young's modulus 18% low and 21% (29 cases); index 1% high and 3% (34 cases); dielectric constant κ 3% low and 37% (76 cases); Tauc gap 13% low and 23% (31 cases, and 1 with no value). Over amorphous materials of all sorts, they were 1% high and 2% for 50 bond lengths, and 1% high and 13% for 53 coordination numbers. No formation energy or thermal conductivity was compared.", "properties": {"density": {"bar": "met", "least_change_taken_as_resolved": "12%"}, "Young's modulus": {"bar": "missed, with an error in a change of 21% (23% among films), against a bar of 11% and 64% for predicting no change", "least_change_taken_as_resolved": "26%"}, "refractive index": {"bar": "missed, with an error in a change of 4.1% among films, against a bar of 3.5% and 19% for predicting no change", "least_change_taken_as_resolved": "7%"}, "dielectric constant κ": {"bar": "missed, with an error in a change of 37% (45% among films), against a bar of 15% and 90% for predicting no change", "least_change_taken_as_resolved": "45%"}, "Tauc gap": {"bar": "missed, with an error in a change of 23%, against a bar of 9% and 39% for predicting no change", "least_change_taken_as_resolved": "26%"}, "mean bond length": {"bar": "missed, with an error in a change of 2.7% among films, against a bar of 2% and 22% for predicting no change", "least_change_taken_as_resolved": "4%"}, "mean coordination number": {"bar": "missed, with an error in a change of 13% (15% among films), against a bar of 10% and 69% for predicting no change", "least_change_taken_as_resolved": "17%"}}}, "atoms_in_the_cell": {"Al": 20, "N": 6, "O": 59, "Si": 19}, "density_g_per_cm3": 2.606, "youngs_modulus_gpa": 103.397, "mean_coordination": 4.154, "mean_bond_length_angstrom": 1.736, "formation_energy_ev_per_atom": -2.852, "bulk_modulus_gpa": 68.438, "shear_modulus_gpa": 41.418, "failures": [], "structure_from_the_learned_potential": {"cubic_cell_side_angstrom": 11.035, "positions_angstrom": {"Al": [[7.878, 0.577, 8.121], [3.488, 1.191, 4.23], [7.055, 4.094, 1.374], [6.532, 7.122, 2.256], [3.724, 0.315, 1.046], [10.806, 0.231, 6.8], [10.752, 4.913, 5.41], [4.994, 1.87, 6.645], [8.858, 7.348, 6.454], [6.563, 9.668, 10.313], [8.545, 2.904, 10.047], [0.748, 1.233, 4.342], [7.413, 3.315, 6.953], [5.587, 3.814, 9.372], [1.167, 9.712, 0.178], [0.454, 7.533, 6.98], [5.617, 5.044, 4.377], [8.236, 4.989, 4.425], [9.867, 5.024, 8.25], [2.316, 9.638, 3.184]], "N": [[7.166, 7.137, 7.243], [5.153, 6.77, 4.976], [6.844, 8.972, 2.712], [6.15, 0.382, 7.119], [4.185, 1.213, 2.526], [5.48, 1.555, 4.789]], "O": [[9.254, 6.002, 5.39], [3.031, 1.166, 10.749], [10.126, 6.752, 7.792], [1.214, 4.8, 4.173], [9.718, 4.063, 4.05], [3.835, 9.0, 3.683], [0.808, 8.256, 1.036], [6.837, 0.869, 2.548], [5.687, 9.398, 8.907], [3.584, 10.269, 7.689], [2.204, 9.546, 9.857], [4.054, 3.403, 9.942], [8.101, 4.722, 7.882], [8.507, 3.363, 1.953], [0.682, 1.714, 6.186], [10.58, 1.792, 3.21], [8.284, 10.459, 1.094], [2.166, 2.22, 8.46], [3.333, 1.532, 6.243], [7.625, 8.098, 5.155], [1.001, 10.598, 7.742], [8.034, 2.302, 8.481], [2.296, 3.851, 6.325], [7.093, 8.196, 0.024], [10.245, 8.549, 6.067], [0.717, 6.544, 5.541], [7.081, 5.766, 3.375], [1.868, 8.176, 7.62], [7.129, 5.898, 0.957], [10.93, 3.752, 1.523], [5.621, 10.474, 0.634], [0.074, 6.495, 2.763], [9.427, 9.066, 3.61], [2.368, 10.24, 1.491], [2.718, 6.71, 3.645], [4.039, 4.274, 4.38], [4.846, 6.896, 2.333], [10.613, 10.395, 10.832], [9.248, 11.003, 7.361], [9.988, 4.116, 9.907], [10.809, 10.81, 5.029], [10.663, 4.197, 6.977], [6.947, 3.52, 10.657], [6.924, 4.324, 5.43], [9.409, 7.142, 0.863], [0.977, 8.611, 3.979], [7.634, 10.629, 4.762], [5.382, 9.022, 6.284], [5.693, 3.143, 7.639], [0.494, 5.815, 0.136], [7.942, 10.716, 9.72], [8.291, 6.37, 9.605], [1.495, 3.413, 10.569], [5.8, 5.504, 9.046], [5.944, 3.432, 2.603], [7.883, 1.95, 5.926], [2.171, 2.474, 4.109], [9.282, 1.616, 10.889], [2.117, 0.063, 4.13]], "Si": [[0.228, 4.225, 0.033], [6.873, 0.777, 5.502], [7.165, 6.014, 8.445], [6.164, 7.657, 5.972], [10.997, 6.95, 1.191], [4.176, 7.432, 3.707], [5.63, 1.87, 3.024], [7.861, 9.23, 4.004], [5.158, 9.998, 7.541], [1.181, 6.598, 3.953], [6.825, 10.452, 1.813], [10.648, 9.261, 4.63], [9.938, 3.147, 2.654], [2.169, 9.645, 8.268], [9.174, 0.024, 10.907], [8.051, 6.925, 0.048], [2.721, 2.526, 9.976], [2.521, 3.956, 4.695], [2.031, 2.347, 6.889]]}}, "structure_relaxed_by_dft": {"cubic_cell_side_angstrom": 11.022, "positions_angstrom": {"Al": [[7.871, 0.578, 8.118], [3.479, 1.195, 4.238], [7.037, 4.092, 1.374], [6.53, 7.122, 2.251], [3.725, 0.32, 1.052], [10.786, 0.23, 6.788], [10.74, 4.904, 5.407], [4.988, 1.866, 6.641], [8.852, 7.336, 6.445], [6.552, 9.661, 10.308], [8.529, 2.9, 10.045], [0.737, 1.227, 4.333], [7.411, 3.318, 6.946], [5.578, 3.812, 9.358], [1.18, 9.707, 0.182], [0.469, 7.524, 6.97], [5.613, 5.029, 4.362], [8.23, 4.979, 4.414], [9.86, 5.014, 8.246], [2.32, 9.629, 3.185]], "N": [[7.161, 7.138, 7.238], [5.138, 6.753, 4.974], [6.82, 8.972, 2.719], [6.154, 0.386, 7.12], [4.177, 1.221, 2.532], [5.483, 1.547, 4.789]], "O": [[9.244, 5.988, 5.385], [3.023, 1.158, 10.737], [10.128, 6.737, 7.782], [1.205, 4.794, 4.155], [9.713, 4.047, 4.05], [3.835, 8.989, 3.69], [0.817, 8.251, 1.034], [6.835, 0.881, 2.54], [5.689, 9.384, 8.896], [3.592, 10.274, 7.68], [2.2, 9.537, 9.837], [4.049, 3.385, 9.921], [8.096, 4.719, 7.873], [8.489, 3.368, 1.951], [0.671, 1.71, 6.173], [10.553, 1.766, 3.196], [8.273, 10.439, 1.097], [2.151, 2.207, 8.448], [3.327, 1.54, 6.22], [7.619, 8.079, 5.144], [1.005, 10.578, 7.708], [8.023, 2.298, 8.479], [2.284, 3.853, 6.311], [7.065, 8.187, 0.038], [10.241, 8.528, 6.054], [0.724, 6.534, 5.531], [7.082, 5.774, 3.374], [1.9, 8.165, 7.585], [7.131, 5.886, 0.956], [10.917, 3.735, 1.524], [5.607, 10.481, 0.634], [0.055, 6.49, 2.761], [9.416, 9.044, 3.597], [2.368, 10.235, 1.496], [2.71, 6.701, 3.612], [4.033, 4.266, 4.365], [4.846, 6.883, 2.327], [10.608, 10.38, 10.829], [9.235, 10.974, 7.36], [9.962, 4.108, 9.904], [10.786, 10.797, 5.02], [10.647, 4.175, 6.973], [6.926, 3.508, 10.65], [6.921, 4.314, 5.421], [9.391, 7.157, 0.867], [0.979, 8.605, 3.968], [7.64, 10.618, 4.764], [5.389, 9.023, 6.265], [5.69, 3.138, 7.632], [0.475, 5.812, 0.138], [7.933, 10.704, 9.716], [8.287, 6.372, 9.593], [1.488, 3.413, 10.551], [5.797, 5.499, 9.043], [5.938, 3.445, 2.623], [7.897, 1.952, 5.926], [2.151, 2.468, 4.102], [9.271, 1.616, 10.891], [2.111, 0.061, 4.131]], "Si": [[0.22, 4.218, 0.036], [6.881, 0.784, 5.5], [7.159, 6.011, 8.436], [6.157, 7.645, 5.963], [10.978, 6.953, 1.191], [4.17, 7.416, 3.702], [5.621, 1.873, 3.03], [7.85, 9.218, 4.002], [5.166, 9.991, 7.528], [1.176, 6.585, 3.939], [6.813, 10.445, 1.819], [10.634, 9.247, 4.619], [9.92, 3.133, 2.652], [2.178, 9.634, 8.246], [9.165, 0.023, 10.9], [8.038, 6.923, 0.047], [2.709, 2.52, 9.961], [2.513, 3.951, 4.679], [2.018, 2.347, 6.877]]}}, "run_times": ["melt and quench on the learned potential PET-MAD-S 1.6 (with VASP's single points, to correct its pressure), 6 runs (99 to 104 atoms): 5,525 to 5,750 s each on 4 vCPUs (AMD EPYC).", "r²SCAN+rVV10 relaxation in VASP, 6 runs (99 to 104 atoms): 172 to 559 s each on 16 vCPUs (AMD EPYC, Intel Xeon).", "r²SCAN response to a field in VASP, 4 runs (99 atoms): 807 to 1,143 s each on 16 vCPUs (AMD EPYC, Intel Xeon).", "r²SCAN+rVV10 force constants in VASP, 4 runs (99 atoms): 374 to 587 s each on 16 vCPUs (AMD EPYC, Intel Xeon).", "r²SCAN+rVV10 elastic constants in VASP, 5 runs (99 to 104 atoms): 671 to 891 s each on 16 vCPUs (AMD EPYC).", "HSE06 levels in VASP, 4 runs (99 atoms): 100 to 137 s each on 16 vCPUs (AMD EPYC, Intel Xeon).", "r²SCAN optical spectrum in VASP, 4 runs (99 atoms): 288 to 510 s each on 16 vCPUs (AMD EPYC, Intel Xeon).", "r²SCAN+rVV10 elastic constants in VASP, with no result: 556 s on 16 vCPUs (Intel Xeon).", "r²SCAN response to a field in VASP (again, by damped steps, as the Born charges had missed their sum rule) (99 atoms): 2,735 s on 16 vCPUs (AMD EPYC)."]}